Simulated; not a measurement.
{"formula": "Ba2Rh2Cu", "space_group": "Immm", "property": "optical response and colour of a metal", "method": {"name": "r²SCAN", "program": "dft", "known_error": "In our tests on 21 metals, its reflectance near 633 nm missed the measured one by 4 percentage points in the median, but by 19 to 28 in copper, TiN and AuAl₂, and in an earlier test by 38 in VN."}, "notes": ["The spectrum is that of independent particles, without local fields or spin–orbit coupling. The free electrons' damping isn't calculated, but taken as 0.1 eV. The transitions between bands are smeared by 0.1 eV, and their lifetimes, which would smooth peaks and dips, are left out.", "A reflectance is a flat surface's at normal incidence, and the colour is that of its mirror reflection in daylight. They and ε are means over polarisations. The film is free-standing and has that mean ε, and the sunlight is AM1.5G. The sphere is far smaller than the wavelength, and a value for a range is a mean over photon energy. The dip is the lowest clear local minimum from 390 to 750 nm, and its place is only rough.", "r²SCAN puts the filled d bands of Cu too high, so any transitions from them begin too low, in a true metal by some tenths of an eV.", "The lowest plasmon is taken as the first energy at which ε₁ rises through zero with an ε₂ under 2, or under 5 if that zero is sharp. The strongest peak of energy loss can lie far higher. Over 8 eV ε₁ often grazes zero, so the plasmon can be many eV wide, and another zero could have counted. Its energy hasn't been tested against measurement."], "values": {"unscreened_plasma_energy_of_free_electrons_eV": 3.16, "least_unscreened_plasma_energy_over_polarisations_eV": 1.85, "polarisation_of_plasmon_and_onset": "along b", "lowest_plasmon_eV": 8.97, "interband_onset_eV": null, "reflectance_percent": {"450 nm": 46, "550 nm": 48, "633 nm": 50, "650 nm": 50}, "permittivity_at_633_nm": {"ε1": 2.9, "ε2": 17}, "dip_in_reflectance": {"wavelength_nm": 450, "reflectance_percent": 46}, "interband_ε2": {"0.5 eV": 28, "0.75 eV": 23, "1 eV": 19, "1.25 eV": 23, "1.5 eV": 19, "2 eV": 17, "3 eV": 16, "5 eV": 5.1}, "colour_CIELAB": {"L*": 75, "a*": 1, "b*": 2, "C*": 2}, "sunlight_absorbed_by_an_opaque_piece_percent": 48, "daylight_through_a_10_nm_film_percent": 29, "width_of_hyperbolic_range_eV": 0.0, "absorption_of_a_small_sphere_in_water_um2_per_um3": {"400 to 700 nm": 15, "700 to 1350 nm": 5.3}, "mean_interband_ε2_from_800_to_2500_nm": 22}, "structure": {"cell": {"a": 4.267, "b": 5.859, "c": 9.534}, "sites": [["Ba", "4i", 0, 0, 0.308], ["Rh", "4g", 0, 0.2345, 0], ["Cu", "2b", 0, 0.5, 0.5]], "relaxed_in": "r²SCAN", "starting_structure": "a calculated one from the Alexandria database"}, "ground_state": {"method": "r²SCAN", "program": "dft", "energy_above_hull_meV_per_atom": 41, "magnetic_order": "none"}, "notes_on_the_results": {"notes": ["The free electrons' plasma energy is 3.16 eV (3.5 along a, 3.8 along b and 1.9 along c). The plasmon is given for light polarised along b, where the crystal conducts best. That polarisation's ε₁ first rises through zero at 2.19 eV, but with an ε₂ of 14 that is too damped to count as a plasmon. The lowest zero that is sharp, or has little loss, is the plasmon at 8.97 eV.", "For light polarised along b, the ε₂ of the transitions between bands is already over 1 at 0.3 eV, the lowest energy that is looked at, so no onset is given. A clear window, in which it stays under 1 just above the plasmon, is looked for only where the plasmon lies under 5 eV.", "At 633 nm, by axis, ε is −2.3 + 22i along a, −1.1 + 15i along b and 12 + 15i along c. Depending on the polarisation, it reflects 57% along a, 50% along b and 44% along c, a contrast of 14 points by the unrounded values.", "The absorption of a small sphere of it in water has no strong, clear peak between 0.5 and 5 eV, but rises to 99 μm² per μm³ by 5 eV. The sphere's plasmon needs ε₁ near −3.5 and a small ε₂.", "From 0.36 eV to 3.27 eV, ε₁ is negative for one polarisation and positive for another, and that is the widest of several such stretches. But to count as hyperbolic it has to be larger in size than ε₂ in both, and no such range is 0.05 eV wide. Within that stretch it comes nearest at 0.58 eV, where ε is −18 + 30i along a, −20 + 48i along b and 10 + 18i along c."]}, "run_times": {"this_property": ["r²SCAN single point with independent-particle optics (5 atoms, 576 k-points, 288-point k-mesh for the optics, 91 bands, k·p interpolation between the k-points): 64 s on 4 vCPUs (AMD EPYC)."]}}